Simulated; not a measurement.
{"material": "amorphous Si₉₀N₁₀ at 2.528 g/cm³", "nominal_atomic_percent": {"N": 10.0, "Si": 90.0}, "how_its_cells_were_made": "Learned potentials (NEPs) cooled 6 melts of about 100 atoms (starting temperature 2600 to 2900 K) at 4.8 to 72 K/ps, at the stated density. Of several coolings of each, the amorphous one of lowest energy was annealed by the learned potential PET-MAD. The amorphous ones were 4 from NEP89 and 2 from the NEP fitted to PBEsol. VASP, in r²SCAN+rVV10 without spin, then relaxed each glass's atoms at 0 K. Springs hindered gas molecules from forming while it was hot, and where there is Si they also hinder any O from bonding to C or H. The density is an input. So fast a quench leaves far more dangling bonds than a real film has, and the composition may really crystallise or unmix.", "cell": "Number 3 of 6. One cell's values scatter about the glass's.", "atoms_in_the_cell": {"N": 10, "Si": 90}, "structure": {"method": "A learned potential's quench, last relaxed in r²SCAN+rVV10 by our DFT code.", "cubic_cell_side_angstrom": 12.056, "positions_angstrom": {"N": [[3.59, 5.93, 2.43], [2.32, 3.15, 5.53], [4.16, 2.4, 7.48], [1.56, 3.0, 8.19], [1.04, 5.85, 8.77], [2.91, 4.36, 10.12], [3.56, 7.15, 9.39], [0.87, 2.57, 10.97], [3.12, 1.51, 9.91], [3.3, 5.08, 7.43]], "Si": [[2.75, 5.64, 8.96], [3.31, 3.02, 4.1], [10.69, 1.21, 8.76], [9.16, 3.99, 6.65], [4.39, 5.86, 6.31], [4.12, 1.67, 11.34], [5.02, 9.67, 5.1], [6.79, 11.45, 5.0], [1.95, 9.3, 2.62], [4.1, 0.92, 3.24], [1.25, 6.59, 12.05], [11.66, 3.74, 11.25], [9.8, 7.41, 11.94], [3.51, 0.24, 1.09], [9.79, 2.85, 10.11], [4.0, 4.09, 11.48], [2.22, 8.66, 0.4], [7.68, 4.28, 4.73], [2.66, 10.44, 10.96], [10.53, 9.49, 11.35], [8.11, 2.44, 3.36], [3.16, 8.58, 8.39], [11.92, 8.91, 3.69], [4.95, 10.43, 1.03], [6.59, 4.47, 8.66], [7.78, 7.01, 5.36], [5.73, 11.84, 8.35], [7.05, 0.89, 6.78], [6.77, 8.83, 10.44], [0.54, 1.71, 7.56], [9.83, 1.26, 4.54], [4.47, 8.2, 0.64], [5.32, 4.13, 5.01], [5.92, 5.15, 10.84], [6.94, 5.51, 0.94], [7.75, 0.0, 11.73], [4.88, 7.23, 10.56], [1.96, 11.93, 7.44], [0.57, 1.52, 1.84], [10.57, 7.64, 8.1], [5.11, 9.67, 7.53], [5.04, 10.51, 10.76], [3.76, 0.98, 8.36], [8.62, 10.44, 10.35], [8.48, 3.76, 1.45], [9.98, 9.83, 2.85], [1.5, 11.48, 5.22], [2.74, 5.09, 1.12], [10.8, 5.06, 3.81], [7.61, 7.71, 0.42], [9.06, 11.16, 4.52], [1.27, 11.68, 0.58], [5.74, 2.86, 6.99], [0.24, 6.7, 3.34], [7.03, 11.15, 1.66], [6.46, 0.77, 3.17], [1.64, 3.5, 2.4], [10.86, 4.15, 1.5], [1.68, 8.03, 6.58], [2.85, 3.45, 7.13], [5.98, 0.6, 10.48], [10.64, 1.1, 0.65], [6.32, 8.11, 3.84], [10.02, 11.08, 8.57], [6.45, 6.33, 7.24], [6.95, 8.38, 8.13], [5.21, 6.62, 2.2], [2.07, 2.88, 9.81], [1.61, 10.23, 8.97], [11.05, 10.91, 1.06], [7.85, 9.05, 2.31], [9.96, 6.36, 9.88], [8.7, 2.07, 11.95], [0.14, 5.77, 10.24], [11.32, 4.55, 5.98], [11.53, 9.46, 9.26], [8.86, 4.55, 8.88], [11.38, 6.43, 1.24], [0.16, 0.94, 10.97], [3.5, 7.69, 5.25], [8.86, 8.47, 6.8], [0.08, 1.01, 4.08], [3.3, 10.82, 3.91], [8.67, 6.01, 3.44], [0.27, 6.31, 7.27], [9.27, 1.69, 6.81], [2.54, 7.04, 3.29], [0.21, 9.68, 5.82], [0.61, 2.73, 5.49], [10.09, 10.35, 6.38]]}}, "density": {"method": "It's an input.", "g_per_cm3": 2.53}, "pressure": {"method": "The static pressure at that density, in r²SCAN+rVV10 by our DFT code.", "known_error": "It was within 1.5 GPa of VASP's in 19 films. It depends on the quench, and isn't a prediction of a deposited film's stress.", "gpa": 3.9}, "thermal_conductivity": {"method": "Calculated by the harmonic theory of Allen and Feldman, in r²SCAN+rVV10 without spin, by our plane-wave PAW DFT code. That relaxed the cell's atoms again at its volume, to 0.003 eV/Å, and found its force constants by perturbation theory, at 500 eV and the k-point (¼, ¼, ¼). They were interpolated to 4×4×4 wavevectors. The long-ranged forces of the Born charges are left out in this cell, where the filled and empty levels at that k-point, which may be a defect's, lie within 0.5 eV, and the levels there are smeared by 0.05 eV. A mode's diffusivity sums its couplings to the others by the heat flux, and we gave that sum's delta function a Gaussian's standard deviation of 1.2 meV, which is four spacings of the lower half of the modes. The modes have Bose–Einstein statistics, and the structure is frozen at every temperature. Anharmonicity, the long free paths of sound waves, any electrons' heat and a film's interfaces are left out.", "known_error": "It failed its check, and can read far too low. For 17 films of silicon nitride, silicon and carbon at room temperature, it gave a median 0.7 of the measured value, and 0.4 to 1.0 for eight in ten. It told them apart no better than one constant does. Hydrogenated silicon came out at a third of the measured value, and a bulk diamond-like carbon at under a tenth. Three carbon films read 0.8 to 1.5 at room temperature, and 0.4 to 0.9 at 100 K.", "at_300_k_w_per_m_k": 0.72, "along_x_y_and_z_at_300_k_w_per_m_k": [0.751, 0.72, 0.689], "by_temperature_w_per_m_k": {"100 K": 0.419, "150 K": 0.558, "200 K": 0.64, "250 K": 0.689, "300 K": 0.72, "400 K": 0.754, "500 K": 0.772, "600 K": 0.782}}, "run_times": ["r²SCAN+rVV10 relaxation, perturbation theory and Allen–Feldman sums in our DFT code (100 atoms): 717 s on 16 vCPUs (AMD EPYC)."]}